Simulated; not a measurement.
{"formula": "ZnS0.933O0.067", "space_group": "P6_3mc", "property": "random alloy", "of": {"alloy": "ZnS1-xOx", "x": 0.067}, "method": {"name": "r²SCAN on a special quasirandom cell of 120 atoms, at 0 K and without the entropy of mixing; the gap is HSE06's without spin–orbit coupling, self-consistent on one k-point, plus what a dense mesh adds in the end members, and with degenerate band edges averaged", "program": "The DFT code, and icet 4.0 for the arrangement", "known_error": "In our tests on 150 semiconductors to which it gave 1 to 4 eV, HSE06 missed the measured gap by 0.3 eV on average, and was up to about 1 eV too narrow in ionic ones."}, "notes": ["The gap with spin–orbit coupling is HSE06's, less the 0.02 eV that the coupling takes from the end members' gaps in r²SCAN, in proportion.", "In our tests two codes' mixing energies differed by up to 1.3 meV per atom, which here would be 0.04 eV in the interaction parameter.", "The cell holds only 4 O atoms, so it is a rough stand-in for a random alloy, above all for the bowing.", "The distances are means over each shared site's 4 nearest atoms.", "The formation energy is relative to hcp Zn, O₂ molecules and orthorhombic S₈."], "structure": {"cell": {"a": 3.765, "c": 6.177}, "sites": [["Zn", "2b", "1/3", "2/3", 0], [{"S": 0.933, "O": 0.067}, "2b", "1/3", "2/3", 0.3744]], "relaxed_in": "r²SCAN", "starting_structure": "one between the relaxed ZnS and ZnO, both begun in the structure of ZnS, which is a measured one from the Crystallography Open Database"}, "values": {"band_gap_eV": 2.99, "band_gap_with_spin_orbit_eV": 2.97, "gap_type": "direct", "valence_top_at": "Γ", "conduction_bottom_at": "Γ", "bowing_at_this_x_eV": 6.24, "end_members_gaps_in_this_structure_eV": {"ZnS": 3.44, "ZnO": 2.53}, "mixing_energy_meV_per_atom": 21.5, "interaction_parameter_eV_per_shared_site": 0.692, "formation_energy_eV_per_atom": -1.001, "density_g_per_cm3": 4.22, "volume_Å3_per_atom": 18.96, "volume_above_vegards_law_percent": -0.1, "mean_nearest_neighbour_distances_Å": {"Zn–S": 2.33, "Zn–O": 2.05}}, "ground_state": {"method": "r²SCAN", "program": "dft", "energy_above_hull_meV_per_atom": 24}, "notes_on_the_results": {"notes": ["The structure is the supercell's average, in ZnS's symmetry, and the atoms lie up to 0.35 Å from its sites. A learned potential took the relaxation's first steps, and DFT finished it."]}, "run_times": {"this_property": ["r²SCAN single point, 2 runs (4 atoms): 4 s (600 k-points) and 5 s (144 k-points, spin-polarised) on 4 vCPUs (AMD EPYC).", "r²SCAN relaxation (4 atoms, 144 k-points, 4 steps): 4 s on 4 vCPUs (Intel Xeon Platinum 8488C).", "r²SCAN single point with band energies, 2 runs (4 atoms, 144 k-points): 4 s (bands at 3 k-points) and 13 s (bands at 88 k-points) on 4 vCPUs.", "The learned potential PET-MAD, first guess at the structure, which DFT may not use (4 atoms): 16 s on 4 vCPUs (AMD EPYC).", "r²SCAN single point, 4 runs (4 atoms): from 5 s (245 k-points, spin-polarised) to 14 s (240 k-points) on 4 vCPUs (Intel Xeon), summing to 37 s.", "r²SCAN relaxation (4 atoms, 245 k-points, 4 steps): 5 s on 4 vCPUs (Intel Xeon).", "r²SCAN relaxation (120 atoms, 2×2×2 k-mesh, 4 steps): 2.7 min on 16 vCPUs (Intel Xeon).", "r²SCAN single point with band energies, 4 runs (4 atoms): from 6 s (30 k-points, bands at 1 k-point) to 10 s (245 k-points, bands at 125 k-points) on 4 vCPUs (Intel Xeon), summing to 30 s.", "r²SCAN single point with band energies (120 atoms, 1 k-point, bands at 1 k-point): 26 s on 16 vCPUs (AMD EPYC).", "The learned potential PET-MAD, relaxations of the shaken end members, with the choice of their supercell (120 atoms): 69 s on 4 vCPUs (AMD EPYC).", "HSE06 single point with band energies, 4 runs (4 atoms, bands at 1 k-point): from 8 s (144 k-points) to 10 s (30 k-points) on 16 vCPUs (Intel Xeon), summing to 35 s.", "icet and the learned potential PET-MAD, search for a special quasirandom structure, and its relaxation to start DFT from (120 atoms): 33 s on 4 vCPUs (Intel Xeon).", "r²SCAN+SOC single point with band energies, 2 runs (4 atoms, 30 k-points, bands at 1 k-point): 9 to 13 s each on 4 vCPUs (Intel Xeon).", "HSE06 single point with unfolded bands (120 atoms, 1 k-point, bands at 1 k-point): 26 min on 32 vCPUs (Intel Xeon).", "Together these used 15 vCPU-hours.", "Its runs, timed or not, include those on its pure end members."]}}